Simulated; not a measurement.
{"formula": "Pd2AgAu", "space_group": "Imma", "property": "electric field gradients and quadrupole couplings", "method": {"name": "r²SCAN", "program": "our DFT code", "known_error": "These runs use's own PAW data, which differ from the ground state's."}, "notes": ["The gradients are for atoms at rest. Vzz is the tensor's principal value of largest size. A coupling is the size of eQVzz/h, for the isotope's tabulated quadrupole moment Q (Stone, IAEA, INDC(NDS)-0833, 2021). A site's number counts its element's sites in the structure's order.", "Spin–orbit coupling is left out, which can move the gradients at and beside Au. In our tests it moved some heavy elements' by next to nothing, and Bi's in Bi₂Se₃ by over half."], "caution": "Some of these results are doubtful; see the notes after them.", "structure": {"cell": {"a": 5.639, "b": 8.059, "c": 5.655}, "sites": [["Pd", "4a", 0, 0, 0], ["Pd", "4c", 0.25, 0.25, 0.25], ["Ag", "4d", 0.25, 0.25, 0.75], ["Au", "4b", 0, 0, 0.5]], "relaxed_in": "r²SCAN", "starting_structure": "a guess, made by putting other elements into another crystal's structure, and relaxing or resizing it with learned potentials"}, "values": {"sites": {"Pd1": {"Vzz_1e21_V_per_m2": -1.08, "asymmetry": 0.65, "isotope": "105Pd", "quadrupole_coupling_size_MHz": 17.2, "highest_NQR_line_MHz": 4.83}, "Pd2": {"Vzz_1e21_V_per_m2": 0.99, "asymmetry": 0.42, "isotope": "105Pd", "quadrupole_coupling_size_MHz": 15.8, "highest_NQR_line_MHz": 4.59}, "Ag": {"Vzz_1e21_V_per_m2": 2.57, "asymmetry": 0.15}, "Au": {"Vzz_1e21_V_per_m2": 5.93, "asymmetry": 0.23, "Vzz_axis": "at 90° to its shortest bond (to Pd)", "isotope": "197Au", "quadrupole_coupling_size_MHz": 78.5, "highest_NQR_line_MHz": 39.6}}}, "ground_state": {"method": "r²SCAN", "program": "our DFT code", "energy_above_hull_meV_per_atom": 0, "magnetic_order": "none"}, "notes_on_the_results": {"notes": ["By Löwdin's projections in our DFT code, Au's d orbitals hold 9.75 electrons, and dxy + dx²−y² − (dxz + dyz)/2 − dz² is −0.02, with z along the axis of Vzz. These counts move charge from anions to cations, so they compare only between sites with like neighbours, and to about 0.03 electron. A positive imbalance makes Vzz more positive, but uneven p orbitals, which aren't counted, often outweigh it.", "The gradient at Pd1 and Pd2 is what is left of large parts that cancel. In our repeats of gradients over 0.3 × 10²¹ V/m² that passed our other checks, our DFT code's and VASP's sizes differed by over a quarter at 3 of 36 sites of Pd.", "The gradient at Au is less sure than the known error says. Those of linear gold(I) were 11 to 38% too small, and those of square-planar gold(III) up to 1.9 mm/s off, most of all where the measured one is near zero.", "At Pd1, Pd2 and Ag, a coarser mesh of k-points may change the gradient by up to a quarter, or by 0.04 × 10²¹ V/m² where it is small.", "The remaining notes are on the crystal's structure and ground state.", "Learned potentials relaxed some other structures of this formula and put them higher, and DFT didn't calculate them, so one may still be lower."]}, "run_times": {"this_property": ["Our DFT code, r²SCAN single point with electric field gradients (8 atoms, 15×15×15 k-mesh): 84 s on 4 vCPUs (Intel Xeon).", "Our DFT code, r²SCAN single point with electric field gradients on a coarser k-mesh as a check (8 atoms, 11×11×11 k-mesh): 26 s on 4 vCPUs (Intel Xeon).", "Our DFT code, r²SCAN single point (8 atoms, 9×9×9 k-mesh): 35 s on 4 vCPUs (AMD EPYC).", "Together these used 9.7 vCPU-minutes."]}}